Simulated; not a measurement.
{"formula": "Eu2(HPO3)3", "space_group": "P-1", "property": "orbital make-up of the electronic states", "method": {"name": "r²SCAN, with Löwdin's projections of the states", "program": "our DFT code", "known_error": "In our tests on 61 crystals, our DFT code and VASP agreed within 0.05 eV on a centre and 1 point on a share nine times in ten, but another choice of orbitals often changes a share by 10 to 60% of itself, and typically moves a centre by 0.1 eV, or by 0.3 for an early metal's d and 0.7 for a metal's p."}, "notes": ["Our DFT code projects the states on free atoms' orbitals, made orthogonal by Löwdin's method, and our own script averages over energy, so counts and shares are approximate.", "A shell's centre is the mean energy of the middle 80% of its filled states, over all its element's atoms, and its marks are the means around their 10% and 90% points. Its count includes its share of the bonds, so a formally empty shell has one too.", "What a shell has below the lowest energy that is counted, as in the 2s bands of N, O and F, is left out, so its count can be short.", "Energies are from the valence-band top, and states are counted down to −12 eV. A shell may have gaps between its marks, so its centre is a mean and needn't be a level. Weight in a distant band can pull a mark far out, and the centre too.", "The shares of the highest filled and the lowest empty state are means over any states that are degenerate with them. Those within 0.3 eV can differ, since a flatter band nearby can outweigh that state.", "The rest of the states lies in shells that aren't named, such as most elements' outer s, or in no orbital, as between the atoms. Most metals' empty p shells aren't projected on, so their neighbours' counts and shares take in part of that weight.", "The d shell of Eu is wide enough to take in part of the neighbours' states, so its weight in the filled states can be too high.", "These states are calculated without spin–orbit coupling, which would split Eu 4f.", "The remaining notes are on the crystal's structure and ground state.", "r²SCAN puts Eu's filled 4f levels too high, which narrows the gap of a compound of divalent Eu or closes it, and its volume can be 5% too small. It also binds trivalent Eu too weakly, by about 0.6 eV for each Eu atom beyond its usual error, in our test against measurement.", "Beside the open 4f shell of trivalent Ce, Eu or Yb, the gap in r²SCAN usually opens at the 4f levels, and was 4 to 8 times too narrow in our tests on five oxides.", "r²SCAN can choose the wrong magnetic order, or give one to a crystal that really has none."], "caution": "The crystal's structure or ground state is in some doubt; see the notes after the results.", "values": {"filled_shells": {"Eu 5d": {"electrons_per_atom": 1.1, "centre_eV": -3.32, "lower_mark_eV": -6.1, "upper_mark_eV": -1.2}, "Eu 4f": {"electrons_per_atom": 6.2, "centre_eV": -0.99, "lower_mark_eV": -1.8, "upper_mark_eV": -0.3}, "H 1s": {"electrons_per_atom": 1.1, "centre_eV": -3.96, "lower_mark_eV": -8.1, "upper_mark_eV": -0.9}, "P 3p": {"electrons_per_atom": 1.4, "centre_eV": -5.11, "lower_mark_eV": -7.2, "upper_mark_eV": -3.3}, "O 2p": {"electrons_per_atom": 4.9, "centre_eV": -2.56, "lower_mark_eV": -5.6, "upper_mark_eV": -0.7}}, "shares_within_0.3_eV_of_the_valence_band_top_percent": {"Eu 4f": 51, "O 2p": 45, "H 1s": 1, "Eu 5d": 1, "the rest": 2}, "shares_within_0.3_eV_of_the_conduction_band_bottom_percent": {"Eu 4f": 88, "O 2p": 10, "H 1s": 1, "the rest": 2}, "shares_of_the_highest_filled_state_percent": {"O 2p": 78, "Eu 4f": 20, "the rest": 1}, "shares_of_the_lowest_empty_state_percent": {"Eu 4f": 93, "O 2p": 5, "the rest": 2}, "other_spins_edge_below_the_valence_band_top_eV": 0.21, "other_spins_edge_above_the_conduction_band_bottom_eV": 3.86, "top_and_bottom_have_opposite_spins": false}, "structure": {"cell": {"a": 7.089, "b": 8.22, "c": 9.294, "alpha": 71.44, "beta": 69.19, "gamma": 64.7}, "sites": [["Eu", "2i", 0.1673, 0.2697, 0.4059], ["Eu", "2i", 0.2226, 0.7456, 0.8123], ["H", "2i", 0.2332, 0.2401, 0.7994], ["H", "2i", 0.4334, 0.126, 0.9941], ["H", "2i", 0.4604, 0.6635, 0.3455], ["P", "2i", 0.0545, 0.231, 0.7752], ["P", "2i", 0.33, 0.2934, 0.044], ["P", "2i", 0.3693, 0.7829, 0.4504], ["O", "2i", 0.0238, 0.5983, 0.3491], ["O", "2i", 0.1012, 0.3048, 0.1439], ["O", "2i", 0.139, 0.0657, 0.6959], ["O", "2i", 0.1063, 0.7842, 0.0672], ["O", "2i", 0.1657, 0.747, 0.5658], ["O", "2i", 0.3396, 0.4397, 0.8969], ["O", "2i", 0.3229, 0.9767, 0.3572], ["O", "2i", 0.4448, 0.2893, 0.1582], ["O", "2i", 0.4777, 0.2699, 0.4459]], "relaxed_in": "r²SCAN", "starting_structure": "a calculated one from the Materials Project"}, "ground_state": {"method": "r²SCAN", "program": "our DFT code", "energy_above_hull_meV_per_atom": 61, "magnetic_order": "ferromagnetic", "kind_of_order_is_decided_in_this_method": false}, "notes_on_the_results": {"notes": ["The remaining notes are on the crystal's structure and ground state.", "Its Eu has a moment of about 6 μB, which marks it as trivalent, or nearly so. The real trivalent ion has no moment in its ground state, since its orbital moment, which is left out here, cancels its spin. r²SCAN also puts its one empty majority-spin 4f level at or just above the Fermi level, which closes any real gap or makes it far too narrow.", "The magnetic order is undecided, since the lowest states are too close to rank with confidence."]}, "run_times": {"this_property": ["Our DFT code, r²SCAN single point with density of states (34 atoms, 80 k-points, 504-point k-mesh for the density of states, spin-polarised): 15 min on 16 vCPUs (Intel Xeon)."]}}